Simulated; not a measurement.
{"formula": "Bi2ZnF8", "space_group": "C2/m", "property": "spin–orbit splittings at the band edges", "method": {"name": "r²SCAN with spin–orbit coupling", "program": "dft", "known_error": "In our tests on 11 semiconductors with no atom heavier than tellurium, r²SCAN's split-off energies were typically 5% under the measured ones (in Carrier and Wei, arXiv:cond-mat/0403409), while its gaps are usually too narrow, and its spin splittings have had only one test against measurement (Sakano et al., arXiv:1205.3005)."}, "notes": ["The bands, and so the gap, were made self-consistent with spin–orbit coupling, with no atom moved.", "The crystal has an inversion, which with time reversal keeps every level twofold, so no band's spins are split.", "Coordinates of k are in the reciprocal axes of the conventional cell.", "The remaining notes are on the crystal's structure and ground state.", "Without spin–orbit coupling, the gap in r²SCAN of a compound of Pb, Bi or Po can be far wider than the real one, as it is in PbTe and Bi₂Te₃.", "With spin–orbit coupling a gap in r²SCAN is usually too narrow, so it needn't be nearer the real one than the gap without."], "values": {"r²SCAN_gap_without_the_coupling_eV": 5.09, "r²SCAN_gap_with_the_coupling_eV": 4.33, "valence_top_at": "zone-boundary point k = (0.5, 0.5, −0.5)", "conduction_bottom_at": "near k = (0.02, 0.27, −0.48)", "valence_spin_splitting_meV": 0, "valence_spin_splitting_coefficient_α_eV_Å": 0, "conduction_spin_splitting_meV": 0, "conduction_spin_splitting_coefficient_α_eV_Å": 0}, "structure": {"cell": {"a": 9.821, "b": 7.3, "c": 4.714, "beta": 109.96}, "sites": [["Bi", "4i", 0.3223, 0, 0.6485], ["Zn", "2a", 0, 0, 0], ["F", "4i", 0.1286, 0, 0.7573], ["F", "4i", 0.4107, 0, 0.1607], ["F", "8j", 0.1421, 0.1887, 0.2618]], "relaxed_in": "r²SCAN", "starting_structure": "a calculated one from the Alexandria database"}, "ground_state": {"method": "r²SCAN", "program": "dft", "energy_above_hull_meV_per_atom": 25, "magnetic_order": "none"}, "notes_on_the_results": {"notes": ["Without the coupling, neither edge is a threefold level that lies clear of the other bands, so no split-off energy is given."]}, "run_times": {"this_property": ["r²SCAN+SOC single point with band energies (11 atoms, 60 k-points, with a search for the band edges over many further k-points): 10 s on 16 vCPUs (AMD EPYC)."]}}